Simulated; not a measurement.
{"what": "Decomposition of SiF3CH3 in the gas", "formula": "SiCH3F3", "about": "The first step by which one uncharged molecule falls into two, in the gas, which competes with atomic layer deposition. Routes of several steps, chains of radicals, reactions between molecules and those on surfaces weren't searched, and any of them can be far faster. The molecule is a precursor, a co-reactant or a possible by-product of a cycle that deposits a conductor, and may never have been made. Formulas show which atoms are joined, and no multiple bonds.", "method": {"program": "The DFT code, in Gaussian basis sets, with all electrons and scalar relativity (X2C), but for the values that are marked as in plane waves.", "search": "The learned potential OrbMol-v2 searched each species' shapes, conformers and spins. It also ranked the breaking of every bond outside a ring, and the usual eliminations, in which an atom or group moves through a ring of up to six to another that then leaves. It sought the saddles of up to six with low products. DFT followed the loss of each ligand from a metal, and what the potential found likeliest of the rest. Retro-ene steps, those that break two bonds of a ring, and most within one alkyl group weren't searched.", "structures": "The lowest few forms of each low spin, and the saddles, were relaxed in PBE0-D3(BJ), which also gave the harmonic vibrations. That used x2c-TZVPPall on C and H, and the energies' basis on other atoms.", "energies": "Single points on those structures, each with a search for lower electronic states, in x2c-TZVPPall (quadruple zeta from K on) with added diffuse functions, and with no counterpoise correction. Open shells are unrestricted, and so is a singlet where that lowers it. Each species has the spin that is lowest in ωB97M-V, which is the main method, and a saddle has the molecule's. ωB97M(2) is a double hybrid, which can fail badly for a partly filled d shell.", "CCSD(T)": "On restricted Hartree–Fock orbitals, in x2c-TZVPPall, plus MP2's change on going to x2c-QZVPPall with added diffuse functions. Hf to Hg instead have cc-pwCVTZ-PP and cc-pwCVQZ-PP, with core potentials. The valence is correlated, with any shells just under it. It isn't extrapolated to a complete basis.", "plane_waves": "Four functionals that are used on metals' surfaces are shown for comparison, and enter no rate. They are PAW single points on the same structures and spins, with 10 Å or more between periodic images, and cutoffs centred on 510 or 570 eV. RPBE has no dispersion, and optB88-vdW is close kin to rev-vdW-DF2, so their agreement shows little.", "thermal_terms": "An ideal gas of rigid rotors with unscaled harmonic vibrations, in one conformer. The entropy of modes under about 100 cm⁻¹ is damped by Grimme's formula. All the methods share these terms, and the spin–orbit shift.", "charges_and_bond_orders": "Intrinsic charges come from the DFT code's own form of intrinsic atomic orbitals, and bond orders are Wiberg–Mayer indices in similar orbitals.", "rates": "A channel with a saddle has transition-state theory's rate, with no tunnelling. One without is a rough ceiling, as no path was calculated: the equilibrium constant, times the rate at which its products would rejoin at every collision of hard spheres 5 Å across. That ceiling and kT/h cap every channel. A barrier to rejoining, a change of spin or the need to line up can make the real rate lower by powers of ten. Each is then slowed to 100 Pa of N2 by Lindemann and Hinshelwood's formula, with strong collisions and harmonic states. They're forward rates alone, and an error of 10 kJ/mol changes one 8-fold at 300 °C. The shared entropies' error can be tenfold too, and isn't in the spread."}, "check_against_measurements": "On 36 measured main-group bond enthalpies (nearly all to H, halogens or alkyls, and none of them to Ga or In), ωB97M-V is off by a mean of 10 kJ/mol (3.1%), and passes the marks that were set beforehand. A check on 9 measured activation energies (of β-hydride elimination from alkyls of B, Al and Ga, and of the decay of SiH4, Si2H6 and GeH4) missed its marks, as only 5 gave a saddle in PBE0. With ωB97M-V added for such saddles, 9 of the same cases give one, and ωB97M-V is off by a mean of 10 kJ/mol (6.3%), and most on Si2H6, whose saddle lies under its products. Its changes between like molecules are 83% off, and too few are clear for a verdict. Against 5 measured rates of silanes' and aluminium alkyls' eliminations at high pressure, the rates were off by a mean factor of 18.1 in ωB97M-V, 19.8 in PBE0-D3(BJ) and 86.0 in r²SCAN-D4. As free-energy barriers, in ωB97M-V, 8 differences between them of over 0.2 eV (0.68 on average) were 29% off, and 100% had the right sign. So ωB97M-V missed our pass mark (tenfold, with differences under 50% off and 85% right in sign). No transition metal's rate was checked, nor the slowing at low pressure.", "searched": {"starts_of_the_molecule": 16, "channels_ranked_by_the_learned_potential": 6, "saddles_sought": 2, "saddles_that_it_found": 1}, "channels": [{"reaction": "SiF3CH3 → CH3 + SiF3", "how": "a covalent bond breaks", "products_less_the_molecule": {"enthalpy_at_298_K_kJ_per_mol": {"ωB97M-V": 435.6, "PBE0-D3(BJ)": 414.7, "r²SCAN-D4": 398.3, "ωB97M(2)": 431.2, "CCSD(T)": 426.6}, "agreement": "They agree on its sign, and span 37 kJ/mol, or 9% of ωB97M-V's.", "the_same_in_plane_waves": {"rev-vdW-DF2": 404.0, "r²SCAN+rVV10": 399.3, "optB88-vdW": 400.3, "RPBE": 376.3}, "PBE0-D3(BJ)_entropy_at_298_K_and_1_bar_J_per_mol_K": 163}, "ceiling_on_the_forward_rate_at_300_°C": {"log10_per_s_in_100_Pa_of_N2": {"ωB97M-V": -21.2, "PBE0-D3(BJ)": -19.3, "r²SCAN-D4": -17.8, "ωB97M(2)": -20.8, "CCSD(T)": -20.3}, "in_ωB97M-V": {"at_high_pressure": {"log10_per_s": -21.2, "Arrhenius_energy_kJ_per_mol": 434, "log10_of_the_prefactor_per_s": 18.4}, "log10_of_the_share_of_10_Pa_of_this_reactant_that_this_step_alone_would_split_at_equilibrium": -13.6}}}, {"reaction": "SiF3CH3 → SiF3CH2 + H", "how": "a covalent bond breaks", "products_less_the_molecule": {"enthalpy_at_298_K_kJ_per_mol": {"ωB97M-V": 432.6, "PBE0-D3(BJ)": 419.7, "r²SCAN-D4": 413.5, "ωB97M(2)": 434.5, "CCSD(T)": 429.7}, "agreement": "They agree on its sign, and span 21 kJ/mol, or 5% of ωB97M-V's.", "the_same_in_plane_waves": {"rev-vdW-DF2": 431.5, "r²SCAN+rVV10": 413.1, "optB88-vdW": 425.9, "RPBE": 408.2}, "PBE0-D3(BJ)_entropy_at_298_K_and_1_bar_J_per_mol_K": 129}, "ceiling_on_the_forward_rate_at_300_°C": {"log10_per_s_in_100_Pa_of_N2": {"ωB97M-V": -22.1, "PBE0-D3(BJ)": -20.9, "r²SCAN-D4": -20.3, "ωB97M(2)": -22.3, "CCSD(T)": -21.8}, "in_ωB97M-V": {"at_high_pressure": {"log10_per_s": -22.1, "Arrhenius_energy_kJ_per_mol": 433, "log10_of_the_prefactor_per_s": 17.4}, "log10_of_the_share_of_10_Pa_of_this_reactant_that_this_step_alone_would_split_at_equilibrium": -14.3}}}, {"reaction": "SiF3CH3 → CH3F + SiF2", "how": "C and F join and leave the same Si", "products_less_the_molecule": {"enthalpy_at_298_K_kJ_per_mol": {"ωB97M-V": 389.9, "PBE0-D3(BJ)": 402.3, "r²SCAN-D4": 421.8, "ωB97M(2)": 395.3, "CCSD(T)": 407.5}, "agreement": "They agree on its sign, and span 32 kJ/mol, or 8% of ωB97M-V's.", "the_same_in_plane_waves": {"rev-vdW-DF2": 371.6, "r²SCAN+rVV10": 427.6, "optB88-vdW": 374.0, "RPBE": 353.8}, "PBE0-D3(BJ)_entropy_at_298_K_and_1_bar_J_per_mol_K": 165}, "saddle": {"notes": "It's the lowest of 16 tries with the learned potential, refined in PBE0-D3(BJ). It was followed downhill to both sides in PBE0-D3(BJ).", "over_the_molecule": {"enthalpy_at_298_K_kJ_per_mol": {"ωB97M-V": 500.9, "PBE0-D3(BJ)": 501.4, "r²SCAN-D4": 496.4, "ωB97M(2)": 510.3, "CCSD(T)": 520.1}, "agreement": "They agree on its sign, and span 24 kJ/mol, or 5% of ωB97M-V's.", "the_same_in_plane_waves": {"rev-vdW-DF2": 450.0, "r²SCAN+rVV10": 498.6, "optB88-vdW": 450.5, "RPBE": 449.3}, "PBE0-D3(BJ)_entropy_at_298_K_and_1_bar_J_per_mol_K": 19}, "in_PBE0-D3(BJ)": {"imaginary_wavenumber_cm⁻¹": 596, "breaking": [{"bond": "Si–C", "length_Å": 2.542, "PBE0_order": 0.49}, {"bond": "Si–F", "length_Å": 1.765, "PBE0_order": 0.52}], "forming": [{"bond": "C–F", "length_Å": 1.825, "PBE0_order": 0.36}], "atoms_Å": "C 0.000 0.000 0.000; H -0.629 -0.581 -0.657; H 1.067 -0.151 -0.088; H -0.334 1.007 0.198; Si -1.553 -0.720 1.879; F -1.878 -2.262 2.195; F -1.469 -0.070 3.347; F 0.180 -0.887 1.585"}}, "forward_rate_at_300_°C": {"log10_per_s_in_100_Pa_of_N2": {"ωB97M-V": -31.7, "PBE0-D3(BJ)": -31.7, "r²SCAN-D4": -31.3, "ωB97M(2)": -32.6, "CCSD(T)": -33.5}, "in_ωB97M-V": {"at_high_pressure": {"log10_per_s": -31.7, "Arrhenius_energy_kJ_per_mol": 503, "log10_of_the_prefactor_per_s": 14.2}, "log10_of_the_share_of_10_Pa_of_this_reactant_that_this_step_alone_would_split_at_equilibrium": -11.5}}}, {"reaction": "SiF3CH3 → SiF2CH2 + HF", "how": "an elimination", "products_less_the_molecule": {"enthalpy_at_298_K_kJ_per_mol": {"ωB97M-V": 429.8, "PBE0-D3(BJ)": 427.4, "r²SCAN-D4": 435.7, "ωB97M(2)": 430.9, "CCSD(T)": 431.9}, "agreement": "They agree on its sign, and span 8 kJ/mol, or 2% of ωB97M-V's.", "the_same_in_plane_waves": {"rev-vdW-DF2": 411.1, "r²SCAN+rVV10": 442.4, "optB88-vdW": 416.6, "RPBE": 390.4}, "PBE0-D3(BJ)_entropy_at_298_K_and_1_bar_J_per_mol_K": 149}, "saddle": "In 48 tries the learned potential found no saddle that joins these, which doesn't show that there is none. It has no rate."}], "these_channels_together": {"conditions": "10 Pa of the vapour in 100 Pa of N2. In ωB97M-V at 300 °C the fastest is SiF3CH3 → CH3 + SiF3, which has only a ceiling. It's for single molecules, with no oligomer counted.", "fastest_of_them_at_300_°C": "the same in every method", "log10_of_the_ceiling_on_the_forward_rate_per_s": {"100 °C": {"ωB97M-V": -42.3, "PBE0-D3(BJ)": -39.4, "r²SCAN-D4": -37.2, "ωB97M(2)": -41.7, "CCSD(T)": -41.1}, "200 °C": {"ωB97M-V": -29.5, "PBE0-D3(BJ)": -27.2, "r²SCAN-D4": -25.4, "ωB97M(2)": -29.0, "CCSD(T)": -28.5}, "300 °C": {"ωB97M-V": -21.1, "PBE0-D3(BJ)": -19.2, "r²SCAN-D4": -17.8, "ωB97M(2)": -20.7, "CCSD(T)": -20.3}, "400 °C": {"ωB97M-V": -15.3, "PBE0-D3(BJ)": -13.7, "r²SCAN-D4": -12.4, "ωB97M(2)": -14.9, "CCSD(T)": -14.6}}, "spread_across_methods_in_powers_of_ten": {"100 °C": 5.2, "200 °C": 4.1, "300 °C": 3.3, "400 °C": 2.8}, "°C_at_which_the_ceiling_on_the_forward_rate_reaches_0.01_per_s": {"ωB97M-V": "over 800", "PBE0-D3(BJ)": "over 800", "r²SCAN-D4": 785, "ωB97M(2)": "over 800", "CCSD(T)": "over 800"}, "°C_at_which_SiF3CH3 → CH3 + SiF3_alone_would_split_1%_of_10_Pa_of_its_reactant_at_equilibrium": {"ωB97M-V": "over 800", "PBE0-D3(BJ)": "over 800", "r²SCAN-D4": "over 800", "ωB97M(2)": "over 800", "CCSD(T)": "over 800"}}, "species": [{"species": "SiF3CH3", "spin_in_ωB97M-V": "singlet", "in_PBE0-D3(BJ)": {"bond_lengths_Å": {"C–H": [1.09], "Si–C": [1.83], "Si–F": [1.58]}, "dipole_moment_D": 2.43, "highest_filled_level_eV": -10.46, "orbital_gap_eV": 10.09, "zero_point_energy_kJ_per_mol": 121.4, "entropy_at_298_K_J_per_mol_K": 315, "atoms_Å": "C 0.000 0.000 0.000; H -0.878 -0.051 -0.645; H 0.794 -0.596 -0.452; H 0.332 1.038 0.049; Si -0.396 -0.624 1.670; F -0.881 -2.127 1.634; F -1.545 0.217 2.353; F 0.856 -0.564 2.630"}}, {"species": "CH3", "spin_in_ωB97M-V": "doublet", "in_PBE0-D3(BJ)": {"bond_lengths_Å": {"C–H": [1.08]}, "atoms_Å": "C 0.000 0.000 0.000; H 0.208 0.568 0.894; H -0.318 -1.029 0.076; H 0.110 0.460 -0.970"}}, {"species": "SiF3", "spin_in_ωB97M-V": "doublet", "in_PBE0-D3(BJ)": {"bond_lengths_Å": {"Si–F": [1.58]}, "atoms_Å": "F 0.000 0.000 0.000; Si -0.700 -0.562 -1.301; F -0.827 -2.131 -1.149; F -2.160 0.041 -1.370"}}, {"species": "SiF3CH2", "spin_in_ωB97M-V": "doublet", "in_PBE0-D3(BJ)": {"bond_lengths_Å": {"C–H": [1.08], "Si–C": [1.81], "Si–F": [1.58]}, "atoms_Å": "C 0.000 0.000 0.000; H -0.283 0.467 0.935; H -0.746 0.029 -0.785; Si 1.605 -0.807 -0.226; F 2.713 -0.127 0.665; F 2.070 -0.734 -1.731; F 1.577 -2.335 0.168"}}, {"species": "H", "spin_in_ωB97M-V": "doublet"}, {"species": "CH3F", "spin_in_ωB97M-V": "singlet", "in_PBE0-D3(BJ)": {"bond_lengths_Å": {"C–H": [1.09], "C–F": [1.38]}, "atoms_Å": "C 0.000 0.000 0.000; H 0.364 0.997 0.251; H -1.012 0.064 -0.404; H 0.664 -0.466 -0.730; F -0.021 -0.770 1.142"}}, {"species": "SiF2", "spin_in_ωB97M-V": "singlet", "in_PBE0-D3(BJ)": {"bond_lengths_Å": {"Si–F": [1.6]}, "atoms_Å": "F 0.000 0.000 0.000; Si 1.590 -0.198 -0.012; F 1.700 -1.678 -0.615"}}, {"species": "SiF2CH2", "spin_in_ωB97M-V": "singlet", "in_PBE0-D3(BJ)": {"bond_lengths_Å": {"C–H": [1.08], "Si–C": [1.67], "Si–F": [1.57]}, "atoms_Å": "C 0.000 0.000 0.000; H 0.076 -1.067 0.149; H -0.978 0.458 0.014; Si 1.371 0.925 -0.248; F 1.430 2.481 -0.480; F 2.858 0.412 -0.297"}}, {"species": "HF", "spin_in_ωB97M-V": "singlet", "in_PBE0-D3(BJ)": {"bond_lengths_Å": {"F–H": [0.92]}, "atoms_Å": "F 0.000 0.000 0.000; H -0.915 -0.015 -0.076"}}], "relaxed_again_in_plane_waves": {"method": "From the same search, relaxed in rev-vdW-DF2 with the spin held, and with vibrations by finite differences. Its entropy is harmonic, at 1 bar, with softer modes raised to 50 cm⁻¹.", "species": [{"species": "SiF3CH3", "in_rev-vdW-DF2": {"spin": "singlet", "entropy_at_298_K_J_per_mol_K": 317, "wavenumbers_cm⁻¹_(imaginary_as_negative)": "131 211 211 311 311 367 671 772 772 867 940 941 1266 1408 1409 2964 3044 3045"}}]}, "run_times": ["search over shapes, conformers and spins, with the learned potential OrbMol-v2, 8 runs (2 to 8 atoms): 8 to 19 s each on 4 vCPUs (AMD EPYC, Intel Xeon).", "rev-vdW-DF2 relaxations and vibrations in plane waves, in the DFT code (8 atoms): 476 s on 8 vCPUs (AMD EPYC).", "single points in four functionals in plane waves, in the DFT code, 11 runs (1 to 8 atoms): 51 to 188 s each on 8 vCPUs (AMD EPYC).", "PBE0-D3(BJ) relaxations and vibrations, in the DFT code, 9 runs (1 to 8 atoms): 3 to 124 s each on 4 vCPUs (AMD EPYC).", "single points in four functionals, with PBE0's charges and bond orders, in the DFT code, 10 runs (1 to 8 atoms): 4 to 62 s each on 4 vCPUs (AMD EPYC).", "survey of the ways to fall apart, with the learned potential OrbMol-v2 (8 atoms): 26 s on 4 vCPUs (AMD EPYC).", "CCSD(T) in a triple-zeta basis, and MP2 in a quadruple-zeta one, in the DFT code, 4 runs (6 to 8 atoms): 16 to 86 s each on 8 vCPUs (AMD EPYC).", "CCSD(T) in a triple-zeta basis, and MP2 in a quadruple-zeta one, in the DFT code, 6 runs (1 to 5 atoms): 2 to 21 s each on 4 vCPUs (AMD EPYC).", "search for a saddle point, with the learned potential OrbMol-v2, 2 runs (8 atoms): 53 to 153 s each on 4 vCPUs (AMD EPYC, Intel Xeon).", "PBE0-D3(BJ) saddle search and vibrations, in the DFT code (8 atoms): 91 s on 4 vCPUs (AMD EPYC)."]}